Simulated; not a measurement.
{"formula": "BiCu3S4", "space_group": "I-42m", "property": "lattice thermal conductivity", "of": {"temperature_K": 300}, "method": {"name": "the phonons' Boltzmann equation with three-phonon, four-phonon and isotope scattering but none by electrons, and wave-like tunnelling between branches, on forces from r²SCAN", "program": "The DFT code, phono3py 4.13 and FourPhonon 1.3, with our own scripts for the force constants", "known_error": "In our test on six metals, against the lattice's part in published calculations that have the electrons' scattering, three came within 15% and three were about 2 to 4 times too high, and four carbides and nitrides that we checked for their high values were 4 to 9 times too high."}, "notes": ["The crystal is taken as perfectly ordered, and any mixing of its elements on one kind of site, as in a solid solution, would usually lower the conductivity, and greatly if their masses differ widely.", "The conductivity is a mean over directions, for the perfect lattice as it is at 0 K, whether or not that survives to this temperature.", "The force constants were fitted to the forces in 140 randomly displaced supercells, without the long-range forces of Born charges, which need a gap.", "In r²SCAN the crystal has no gap, or one of under 0.1 eV. Heat that electrons carry, which is most of a good metal's, is left out, and so is their scattering of phonons. In our test, InAs, InSb and black phosphorus, whose calculated gaps are under 0.1 eV, came within 13% of their measured conductivities. Cu, TiC and θ-TaN came within 15% of the lattice's part in published calculations that have that scattering, but W was 4 times as high. Al was about 2 to 3.5 times as high as published even without it. TiN, HfN, TaC and NbC, which were checked for their high values, were 4 to 9 times as high as published lattice parts.", "The strongest bonds set the cubic forces' share, which says little of a loosely held atom.", "The carriers' medians are weighted by the heat that each mode carries, and that of the free path needn't be the product of the other two. These medians follow whichever modes still carry the heat, so more scattering can raise them.", "Branches are counted from the lowest at each wavevector.", "The phonons' mesh has 1,210 wavevectors, and a listed mode's share of the heat is that of all its equivalent wavevectors together. The modes nearest Γ also stand for the longer waves that the mesh misses, so their shares, and those of the lowest frequencies, depend on the mesh.", "Tunnelling between branches is in the conductivity, and is left out of the shares of the heat and of the medians.", "The grains' walls are taken to scatter every phonon. The values by axis within one grain have the bulk crystal's tunnelling.", "An element's sites are numbered in the order in which the structure lists them.", "The heat capacity and the diffusivity too are the vibrations' alone.", "The supercells' electrons are smeared by 0.2 eV, which weakens any anomaly that comes from the Fermi surface.", "Wavevectors q are in the reciprocal axes of the conventional cell.", "The vibrations are calculated without spin–orbit coupling, which can shift them with such heavy atoms."], "caution": "Some of these results are doubtful; see the notes after them.", "structure": {"cell": {"a": 5.478, "c": 10.772}, "sites": [["Bi", "2a", 0, 0, 0], ["Cu", "2b", 0, 0, 0.5], ["Cu", "4d", 0, 0.5, 0.25], ["S", "8i", 0.2212, 0.2212, 0.3613]], "relaxed_in": "r²SCAN", "starting_structure": "a guess, made by putting other elements into another crystal's structure, and relaxing or resizing it with learned potentials"}, "values": {"conductivity_W_per_m_K": 2.8, "conductivity_by_axis_W_per_m_K": {"a": 3.1, "b": 3.1, "c": 2.0}, "isotopically_pure_conductivity_W_per_m_K": 2.8, "conductivity_in_100_nm_grains_W_per_m_K": 1.8, "conductivity_by_axis_within_one_100_nm_grain_W_per_m_K": {"a": 2.1, "b": 2.1, "c": 1.3}, "frequency_below_which_heat_is_carried_in_100_nm_grains_cm-1": {"50%": 44, "90%": 112}, "percent_of_heat_by_the_lowest_three_branches_in_100_nm_grains": 66, "lattice_thermal_diffusivity_mm2_per_s": 1.4, "isochoric_heat_capacity_MJ_per_m3_K": 1.91, "heat_carriers": {"median_free_path_nm": 34, "median_speed_km_per_s": 1.6, "median_lifetime_ps": 19, "percent_of_heat_capacity_that_carries_half_the_heat": 0.93}, "frequency_below_which_heat_is_carried_cm-1": {"50%": 34, "90%": 96}, "percent_of_heat_by_frequency_cm-1": {"0 to 20": 12, "20 to 40": 45, "40 to 60": 20, "60 to 80": 8, "80 to 100": 5, "100 to 120": 5, "over 120": 5}, "percent_of_heat_by_branch": {"1": 22, "2": 22, "3": 33, "4": 2, "5": 3, "6": 3, "7 to 24": 14}, "modes_that_carry_the_most_heat": [{"branch": 3, "at": "q = (1/11, 0, 0)", "equivalent_wavevectors": 4, "frequency_cm-1": 23, "speed_km_per_s": 4.0, "lifetime_ps": 120, "percent_of_heat": 10.7}, {"branch": 3, "at": "q = (0, 0, 1/5)", "equivalent_wavevectors": 2, "frequency_cm-1": 24, "speed_km_per_s": 3.8, "lifetime_ps": 88, "percent_of_heat": 4.3}, {"branch": 3, "at": "q = (1/11, 0, 1/5)", "equivalent_wavevectors": 8, "frequency_cm-1": 34, "speed_km_per_s": 3.8, "lifetime_ps": 28, "percent_of_heat": 4.1}, {"branch": 1, "at": "q = (1/11, 0, 1/5)", "equivalent_wavevectors": 8, "frequency_cm-1": 12, "speed_km_per_s": 1.5, "lifetime_ps": 130, "percent_of_heat": 3.0}, {"branch": 3, "at": "q = (1/11, 1/11, 0)", "equivalent_wavevectors": 4, "frequency_cm-1": 33, "speed_km_per_s": 3.9, "lifetime_ps": 35, "percent_of_heat": 2.7}, {"branch": 3, "at": "q = (1/11, 1/11, 1/5)", "equivalent_wavevectors": 8, "frequency_cm-1": 41, "speed_km_per_s": 3.5, "lifetime_ps": 18, "percent_of_heat": 2.0}, {"branch": 3, "at": "q = (2/11, 0, 0)", "equivalent_wavevectors": 4, "frequency_cm-1": 44, "speed_km_per_s": 3.4, "lifetime_ps": 34, "percent_of_heat": 1.6}, {"branch": 1, "at": "q = (1/11, 1/11, 0)", "equivalent_wavevectors": 4, "frequency_cm-1": 12, "speed_km_per_s": 1.5, "lifetime_ps": 130, "percent_of_heat": 1.5}], "heat_capacity_weighted_anharmonic_linewidth_percent_of_frequency": 2.6, "cubic_forces_at_classical_thermal_displacements_percent_of_harmonic": 27, "four_phonon_percent_of_heat_carrying_phonons_scattering": 12, "tunnelling_percent_of_conductivity": 5}, "ground_state": {"method": "r²SCAN", "program": "dft", "energy_above_hull_meV_per_atom": 35, "magnetic_order": "none"}, "notes_on_the_results": {"notes": ["Its phonons live so long that scattering by electrons, which is left out, may well dominate. So the conductivity may be several times too high, and fall too fast with temperature.", "The conductivity would be 13% higher without four-phonon scattering, and 1% lower in the relaxation-time approximation.", "Our own correction for the longest sound waves, which phono3py's mesh samples poorly, gives 13% of the conductivity.", "Tunnelling isn't calculated again for the mean values without four-phonon scattering, with one isotope of each element and in grains, but is held at 0.14 W/(m K).", "By the fitted force constants, the lowest optical mode at Γ is 68 cm⁻¹, moving the atoms mostly perpendicular to c, with 41% of its kinetic energy on Bi, 40% on Cu (39% on Cu2) and 19% on S; and the lowest mode of the waves that double the cell, at the zone-boundary point q = (0, 0, 1), is 33 cm⁻¹, moving the atoms mostly perpendicular to c, with 45% of its kinetic energy on Bi, 27% on S and 27% on Cu (26% on Cu2). Under 40 cm⁻¹ the fit can be off by tens of cm⁻¹, and can hide a weak instability.", "A separate calculation of its harmonic spectrum, by frozen waves, found no imaginary mode at its own wavevectors."]}, "run_times": {"this_property": ["Drawing of randomly displaced supercells: 1 s on 4 vCPUs (AMD EPYC).", "r²SCAN single point, 144 runs: from 11 s (24 atoms, 32 k-points) to 53 s (40 atoms, 72 k-points) on 16 vCPUs (AMD EPYC), summing to 50 min.", "phono3py and FourPhonon, phonon Boltzmann transport with three-phonon scattering and randomly sampled four-phonon processes, after a fit of force constants to given forces (8 atoms, 1,210 three-phonon q-points): 2.6 min on 16 vCPUs (AMD EPYC).", "Together these used 14 vCPU-hours."]}}